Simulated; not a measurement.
{"material": "amorphous Si₄₀Te₆₀", "nominal_atomic_percent": {"Si": 40.0, "Te": 60.0}, "how_its_cells_were_made": "A learned potential (a NEP) cooled 6 melts of about 100 atoms (starting temperature 1200 K) at 0.7 K/ps, under 0.3 GPa, and another, PET-MAD, annealed them. VASP, in r²SCAN+rVV10 without spin, then relaxed each glass's atoms and volume at 0 K. The melts were cooled under a load, which was chosen to bring six trial glasses near their measured densities. So fast a quench leaves more disorder than a real glass has, and the composition may really crystallise or unmix.", "cells": 6, "density": {"method": "The volume that VASP's r²SCAN+rVV10 gave after the learned potential's quench.", "known_error": "It was about 4% under the measured density in 32 chalcogenide glasses and films.", "g_per_cm3": 4.27}, "thermal_conductivity": {"method": "Calculated by the harmonic theory of Allen and Feldman, in r²SCAN+rVV10 without spin, by our plane-wave PAW DFT code. That relaxed each cell's atoms again at its volume, to 0.003 eV/Å, and found its force constants by perturbation theory, at 300 eV and Γ. They were interpolated to 4×4×4 wavevectors, with the long-ranged forces of the Born charges. Those forces are left out in cell 4, where the filled and empty levels at that k-point, which may be a defect's, lie within 0.5 eV, and the levels there are smeared by 0.05 eV. A mode's diffusivity sums its couplings to the others by the heat flux, and we gave that sum's delta function a Gaussian's standard deviation of 0.37 to 0.38 meV, which is four spacings of the lower half of the modes. The modes have Bose–Einstein statistics, and the structure is frozen at every temperature. Anharmonicity, the long free paths of sound waves, any electrons' heat and a film's interfaces are left out.", "known_error": "It usually reads low, and it failed its check on changes. For about 35 chalcogenide glasses and films at room temperature, it gave a median of about 0.75 of the measured value, and 0.6 to 1.15 for eight in ten. Most bulk selenides read about 0.7, as did Ge₂Sb₂Te₅, the best-measured film, while one laboratory's films and two Te-rich glasses mostly read high. It followed the changes among bulk Ge–Ga–Se glasses, but among like tellurides it did worse than assuming none. Other temperatures are unchecked, and many such glasses soften or crystallise below 600 K.", "numerical_tests": "In tests on about ten chalcogenide cells, another k-point moved the value at 300 K by up to 4%, and the recommended 500 eV by about 1% at most. Leaving out the Born charges' forces lowered it by 2 to 6%. VASP's force constants, with our own sum, gave 7% more in one cell. Twice the atoms moved GeSe₂'s by −1 ± 3%.", "at_300_k_w_per_m_k": 0.128, "its_standard_error_over_the_cells": 0.003, "by_cell_at_300_k_w_per_m_k": {"1": 0.128, "2": 0.125, "3": 0.127, "4": 0.143, "5": 0.122, "6": 0.122}, "thermal_diffusivity_at_300_k_mm2_per_s": 0.116, "by_temperature_w_per_m_k": {"100 K": 0.112, "150 K": 0.12, "200 K": 0.124, "250 K": 0.127, "300 K": 0.128, "400 K": 0.13, "500 K": 0.13, "600 K": 0.131}}, "minimum_thermal_conductivity": {"method": "Cahill and Pohl's formula, for comparison, with the speeds of sound from Voigt's averages of VASP's r²SCAN+rVV10 elastic constants. For those a learned potential proposed how the ions follow a strain.", "known_error": "It reads high. For about 35 chalcogenides, the value at 300 K was a median 1.3 times the measured one, and 1.1 to 2.1 for eight in ten. Such cells' Young's moduli average about 14% under the measured ones, so the speeds are probably a little low.", "longitudinal_and_transverse_speeds_km_per_s": [2.52, 1.4], "at_300_k_w_per_m_k": 0.28, "at_high_temperature_w_per_m_k": 0.28}, "thermodynamics": {"method": "Our harmonic sums over the same r²SCAN+rVV10 modes of our DFT code, at constant volume.", "known_error": "They weren't checked against measurements. They leave out anharmonicity, expansion, the glass transition and the configurational entropy.", "heat_capacity_j_per_g_k": {"100 K": 0.176, "150 K": 0.213, "200 K": 0.236, "250 K": 0.25, "300 K": 0.259, "400 K": 0.269, "500 K": 0.274, "600 K": 0.277}, "vibrational_entropy_at_300_k_j_per_k_and_mole_of_atoms": 38.7, "zero_point_energy_mev_per_atom": 33.9}, "vibrations": {"method": "Our sums over the same harmonic r²SCAN+rVV10 modes and Allen–Feldman diffusivities of our DFT code, with the cells pooled. A participation ratio is 1 where all atoms share a mode's energy equally.", "known_error": "They weren't checked against measurements. In four cells of various glasses, VASP's wavenumbers agreed within about 5 cm⁻¹ (root mean square). So small a cell describes the lowest band poorly, and overstates a localised mode's participation ratio.", "columns": ["per cent of the modes", "their mean diffusivity in mm²/s", "per cent of the conductivity at 300 K", "their mean participation ratio at Γ", "per cent of the infrared intensity at Γ, by the Born charges of cells 1, 2, 3, 5 and 6"], "by_wavenumber_per_cm": {"0 to 50": [16.9, 0.286, 45.9, 0.3, 1.0], "50 to 100": [28.0, 0.143, 37.8, 0.34, 4.0], "100 to 150": [13.5, 0.051, 6.4, 0.21, 2.8], "150 to 200": [3.9, 0.006, 0.2, 0.07, 3.1], "200 to 250": [3.7, 0.012, 0.4, 0.09, 8.1], "250 to 300": [4.1, 0.019, 0.6, 0.08, 14.8], "300 to 350": [11.0, 0.054, 4.5, 0.12, 42.8], "350 to 400": [10.9, 0.049, 3.9, 0.12, 18.1], "400 to 450": [3.8, 0.006, 0.2, 0.05, 3.3], "450 to 500": [3.6, 0.003, 0.1, 0.04, 1.9], "500 to 550": [0.6, 0.001, 0.0, 0.03, 0.2]}}, "dielectric_response": {"method": "Perturbation theory in r²SCAN+rVV10 by our DFT code, on one shifted k-point, with the ions' part from the harmonic modes at Γ. One soft mode can dominate that part in a cell, so these are medians over cells 1, 2, 3, 5 and 6.", "known_error": "These weren't checked against measurements, and defect levels in a quenched cell's gap can inflate them. In 99 chalcogenide cells the electronic constant was a median 6% above that of a method in VASP, and the static one 9%. In cells 1, 2, 3 and 6, the program warned that the k-points may be too few for this response.", "electronic_dielectric_constant": 9.08, "static_dielectric_constant": 11.5, "mean_born_charges_e": {"Si": 1.37, "Te": -0.92}}, "run_times": ["r²SCAN+rVV10 relaxation, perturbation theory with a field and Allen–Feldman sums in our DFT code, 5 runs (100 atoms): 797 to 1,103 s each on 16 vCPUs (AMD EPYC, Intel Xeon).", "r²SCAN+rVV10 relaxation, perturbation theory and Allen–Feldman sums in our DFT code (100 atoms): 900 s on 16 vCPUs (AMD EPYC)."]}